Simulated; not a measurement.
{"formula": "SnW3(PO4)6", "space_group": "P1", "property": "Bader charges", "method": {"name": "r²SCAN+U (U = 3 eV on W), with Bader's analysis of the density", "program": "our DFT code", "known_error": "In our tests on over 100 crystals, our DFT code's and VASP's mean charges of an element differed by 0.01 e in the median, and by about 0.3 e at most, in perchlorates, where our DFT code's match a calculation with all the electrons."}, "notes": ["Sites are numbered by element in the order of the structure's list, and are given only where an element's atoms differ by 0.05 e or more.", "A Bader charge is not an oxidation state: in a salt it's usually smaller, and in an alloy it also counts how the atoms share the space.", "Our own script averages the atoms' charges, and gives any maximum of the density on a bond between two like atoms of a non-metal or metalloid to those atoms.", "The values leave out spin–orbit coupling.", "The remaining notes are on the crystal's structure and ground state.", "The gap in r²SCAN+U may be too narrow, but a U on Mo or W can also open a gap in a crystal that is really a metal.", "The magnetic orders were compared without spin–orbit coupling, which is strong on W, and can change which is lowest.", "r²SCAN+U can choose the wrong magnetic order, or give one to a crystal that really has none.", "With a U, an order of the d orbitals can distort a crystal far more than it really does."], "caution": "The crystal's structure or ground state is in some doubt; see the notes after the results.", "structure": {"cell": {"a": 8.566, "b": 8.582, "c": 8.921, "alpha": 118.7, "beta": 90.19, "gamma": 119.73}, "sites": [["Sn", "1a", 0, 0, 0], ["W", "1a", 0.2922, 0.5876, 0.8714], ["W", "1a", 0.5013, 0.9992, 0.5053], ["W", "1a", 0.7828, 0.5795, 0.3591], ["P", "1a", 0.1051, 0.7911, 0.1826], ["P", "1a", 0.1808, 0.7939, 0.686], ["P", "1a", 0.3916, 0.5062, 0.1889], ["P", "1a", 0.6162, 0.508, 0.6873], ["P", "1a", 0.6749, 0.0721, 0.1796], ["P", "1a", 0.8945, 0.0743, 0.6809], ["O", "1a", 0.0192, 0.6751, 0.5205], ["O", "1a", 0.0891, 0.274, 0.7309], ["O", "1a", 0.1206, 0.968, 0.1692], ["O", "1a", 0.1419, 0.6496, 0.0135], ["O", "1a", 0.1767, 0.9601, 0.8554], ["O", "1a", 0.1854, 0.6267, 0.7033], ["O", "1a", 0.1948, 0.3221, 0.153], ["O", "1a", 0.2626, 0.8986, 0.3502], ["O", "1a", 0.3688, 0.9243, 0.6551], ["O", "1a", 0.3964, 0.5583, 0.0464], ["O", "1a", 0.4482, 0.7078, 0.3734], ["O", "1a", 0.4565, 0.5422, 0.7436], ["O", "1a", 0.4941, 0.9029, 0.016], ["O", "1a", 0.542, 0.4613, 0.1926], ["O", "1a", 0.5501, 0.2879, 0.6485], ["O", "1a", 0.6265, 0.0624, 0.3448], ["O", "1a", 0.6277, 0.5121, 0.5212], ["O", "1a", 0.739, 0.2902, 0.2188], ["O", "1a", 0.7453, 0.1202, 0.6626], ["O", "1a", 0.7992, 0.6759, 0.845], ["O", "1a", 0.8282, 0.0309, 0.1515], ["O", "1a", 0.8614, 0.8857, 0.4995], ["O", "1a", 0.8774, 0.029, 0.8277], ["O", "1a", 0.9148, 0.6399, 0.183]], "relaxed_in": "r²SCAN+U (U = 3 eV on W)", "starting_structure": "a calculated one from the Materials Project"}, "values": {"mean_charges_e": {"Sn": 2.8, "W": 2.95, "P": 3.92, "O": -1.47}, "charges_of_unlike_sites_e": {"W1": 3.06, "W2": 3.06, "W3": 2.72, "O1": -1.5, "O2": -1.46, "O3": -1.49, "O4": -1.4, "O5": -1.51, "O6": -1.45, "O7": -1.5, "O8": -1.47, "O9": -1.39, "O10": -1.46, "O11": -1.45, "O12": -1.39, "O13": -1.45, "O14": -1.46, "O15": -1.45, "O16": -1.42, "O17": -1.51, "O18": -1.48, "O19": -1.43, "O20": -1.5, "O21": -1.5, "O22": -1.48, "O23": -1.51, "O24": -1.49}, "mean_basin_volumes_Å3": {"Sn": 9.4, "W": 10.1, "P": 2.7, "O": 16.2}}, "ground_state": {"method": "r²SCAN+U", "program": "our DFT code", "energy_above_hull_meV_per_atom": 5, "magnetic_order": "ferromagnetic"}, "notes_on_the_results": {"notes": ["The basins leave out 6% of the cell, where the density is under 0.001 electrons per bohr³.", "The remaining notes are on the crystal's structure and ground state.", "The crystal's relaxation began in space group R3 with 34 atoms in the primitive cell, and didn't keep that symmetry."]}, "run_times": {"this_property": ["Our DFT code, r²SCAN+U single point with Bader charges (34 atoms, 120 k-points, spin-polarised): 2.8 min on 16 vCPUs (AMD EPYC)."]}}